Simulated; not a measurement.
{"formula": "Sc2PdPtGa4", "space_group": "Amm2", "property": "plasma frequency and Fermi velocity", "method": {"name": "r²SCAN", "program": "The DFT code and BoltzTraP2 26.3.1", "known_error": "In our tests on 28 metals, its plasma frequencies missed the measured ones by 13% in the median and were mostly too high, most of all in the magnets Fe and FeSn, at 1.7 and 2.6 times the measured."}, "notes": ["BoltzTraP2 interpolated the bands from 684 irreducible k-points. The sums over the Fermi surface are at 300 K, without spin–orbit coupling. The plasma frequency is Drude's, unscreened. All electrons are taken to have one mean free path λ, which isn't calculated. Correlations that make electrons heavier are left out."], "structure": {"cell": {"a": 6.49, "b": 4.237, "c": 9.78}, "sites": [["Sc", "2a", 0, 0, 0], ["Sc", "2b", 0.5, 0, 0.1677], ["Pd", "2a", 0, 0, 0.2858], ["Pt", "2b", 0.5, 0, 0.8811], ["Ga", "4c", 0.1995, 0, 0.7113], ["Ga", "4c", 0.2979, 0, 0.4553]], "relaxed_in": "r²SCAN", "starting_structure": "a calculated one from the Open Quantum Materials Database"}, "values": {"plasma_frequency_eV": 4.23, "rms_fermi_velocity_1e5_m_per_s": 5.58, "resistivity_times_mean_free_path_1e-16_ohm_m2": 16.0, "lowest_plasma_frequency_eV": 3.75, "highest_plasma_frequency_eV": 4.88, "resistivity_times_mean_free_path_along_best_axis_1e-16_ohm_m2": 12.0, "resistivity_times_mean_free_path_along_worst_axis_1e-16_ohm_m2": 19.7}, "ground_state": {"method": "r²SCAN", "program": "dft", "energy_above_hull_meV_per_atom": 1, "magnetic_order": "none"}, "notes_on_the_results": {"notes": ["The plasma frequency is 4.88 eV along b, 3.98 along c and 3.75 along a, with a root mean square of 4.23. On their own k-mesh, these sums have 0.37 states per eV and atom at the Fermi level.", "The resistivity times λ is 12.0 × 10⁻¹⁶ Ω m² along b, 18.8 along c and 19.7 along a, with a harmonic mean of 16.0."]}, "run_times": {"this_property": ["r²SCAN single point with band energies (8 atoms, 320 k-points, bands at 108 k-points): 28 s on 4 vCPUs (AMD EPYC).", "r²SCAN single point with band energies, 4 runs (8 atoms, 320 k-points): from 14 s (bands at 261 k-points) to 18 s (bands at 684 k-points) on 16 vCPUs (AMD EPYC), summing to 66 s.", "BoltzTraP2, band interpolation and Boltzmann transport, 3 runs (8 atoms, 6 bands): from 8 s (108 irreducible k-points) to 13 s (684 irreducible k-points) on 4 vCPUs (Intel Xeon), summing to 31 s.", "Together these used 22 vCPU-minutes."]}}